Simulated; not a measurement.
{"formula": "CoNbO4", "space_group": "C2/m", "property": "point defect", "of": {"defect": "O vacancy", "site": ["O", "4i", 0.2635, 0, 0.6384]}, "method": {"name": "HSE06 supercell at one k-point, with the atoms held where r²SCAN left them after a search in PBEsol, and corrected for its size", "program": "VASP 6.6.1, with our DFT code for the band gap and the permittivities, and pydefect 0.10.1 for the correction", "known_error": "Seven anion vacancies' levels were 0.5 eV from measured ones on average."}, "notes": ["The host's Co may turn high-spin beside a defect, which wasn't sought, so lower states may have been missed.", "The remaining notes are on the crystal's structure and ground state.", "The gap in r²SCAN is typically 20 to 30% too narrow, by our tests."], "caution": "Some of these results are doubtful; see the notes after them.", "structure": {"cell": {"a": 12.076, "b": 3.794, "c": 6.447, "beta": 107.84}, "sites": [["Co", "4i", 0.2047, 0, 0.3278], ["Nb", "4i", 0.1048, 0, 0.7371], ["O", "4i", 0.0571, 0, 0.3623], ["O", "4i", 0.1438, 0, 0.0272], ["O", "4i", 0.2635, 0, 0.6384], ["O", "4i", 0.3582, 0, 0.3021]], "relaxed_in": "r²SCAN", "starting_structure": "a measured one from the Crystallography Open Database"}, "values": {"stable_charges": null, "transition_levels": null}, "ground_state": {"method": "r²SCAN", "program": "our DFT code", "energy_above_hull_meV_per_atom": 38, "magnetic_order": "none"}, "notes_on_the_results": {"notes": ["Charges from +2 to 0 were calculated, in a supercell of 96 atoms whose images lie 10.0 Å apart. There, at one mean-value k-point, away from Γ, VASP relaxed seven defect structures with PBEsol, and then, with r²SCAN, the best at each charge that the defect held. A relaxation stops, often at its first step in the second functional, once it is predicted to gain under 4 meV more in the first or 8 meV in the second, and that gain is counted. One that runs out of steps may have up to 50 meV left. The size correction (after Kumagai and Oba) uses a static permittivity of 8.9 to 18.2 by axis. Of three sites it is on the one that is lowest at a charge of +2, by 0.25 and 1.02 eV in PBEsol. Its other charges were started only there, and on another site its levels may differ. Of the four sites that O has, only three were calculated.", "VASP then ran HSE06 on two of the defect's structures and on the perfect cell, with the atoms held. Those are the states that were stable in r²SCAN or might become so, and the hybrid hasn't tested any other charge. The valence-band top is the perfect cell's highest level, moved by r²SCAN's step from its k-point to the true top, and the gap of 3.4 eV is HSE06's by our DFT code.", "Its levels in HSE06 aren't settled, since not every run finished soundly.", "Counting from the valence-band top, the study from r²SCAN's energies, in the same gap, has (+1/0) at 2.29 eV.", "These further numbers aren't settled. HSE06 has only a state at a charge of 0, and so no level.", "The remaining notes are on the crystal's structure and ground state.", "Learned potentials relaxed some other structures of this formula and put them higher, and DFT didn't calculate them, so one may still be lower."]}, "run_times": {"this_property": ["Our DFT code, r²SCAN single point (12 atoms, 72 k-points): 6 s on 4 vCPUs (AMD EPYC).", "Our DFT code, HSE06 single point with band energies (12 atoms, 135 k-points, bands at 4 k-points): 2.2 min on 16 vCPUs (AMD EPYC).", "Our DFT code, r²SCAN single point with band energies (12 atoms, 128 k-points, bands at 4 k-points): 12 s on 4 vCPUs (AMD EPYC).", "Our DFT code, r²SCAN DFPT Γ-point phonons, permittivity and Born charges with their ground state (12 atoms, 160 k-points, further k-points of its own for the field's response): 1.7 min on 16 vCPUs (AMD EPYC).", "pydefect, finite-size charge corrections, 6 runs: 2 to 4 s each on 4 vCPUs, summing to 18 s.", "Its runs, timed or not, include those on the perfect crystal, and the semilocal search for the defect's structures."]}}